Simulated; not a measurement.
{"formula": "Rb11O5Br", "space_group": "C2/m", "property": "orbital make-up of the electronic states", "method": {"name": "r²SCAN+rVV10, with Löwdin's projections of the states", "program": "our DFT code", "known_error": "In our tests on 61 crystals, our DFT code and VASP agreed within 0.05 eV on a centre and 1 point on a share nine times in ten, but another choice of orbitals often changes a share by 10 to 60% of itself, and typically moves a centre by 0.1 eV, or by 0.3 for an early metal's d and 0.7 for a metal's p."}, "notes": ["Our DFT code projects the states on free atoms' orbitals, made orthogonal by Löwdin's method, and our own script averages over energy, so counts and shares are approximate.", "A shell's centre is the mean energy of the middle 80% of its filled states, over all its element's atoms, and its marks are the means around their 10% and 90% points. Its count includes its share of the bonds, so a formally empty shell has one too.", "What a shell has below the lowest energy that is counted, as in the 2s bands of N, O and F, is left out, so its count can be short.", "Energies are from the valence-band top, and states are counted down to −12 eV, or −17 for Rb 4p. A shell may have gaps between its marks, so its centre is a mean and needn't be a level. Weight in a distant band can pull a mark far out, and the centre too.", "The shares of the highest filled and the lowest empty state are means over any states that are degenerate with them. Those within 0.3 eV can differ, since a flatter band nearby can outweigh that state.", "These states are calculated without spin–orbit coupling, which would split Br 4p and Rb 4p."], "caution": "Some of these results are doubtful; see the notes after them.", "structure": {"cell": {"a": 10.98, "b": 12.835, "c": 7.219, "beta": 111.63}, "sites": [["Rb", "2a", 0, 0, 0], ["Rb", "4i", 0.3211, 0, 0.1466], ["Rb", "8j", 0.0814, 0.2269, 0.8153], ["Rb", "8j", 0.1996, 0.3716, 0.4333], ["O", "2d", 0, 0.5, 0.5], ["O", "8j", 0.1835, 0.1814, 0.1969], ["Br", "2c", 0, 0, 0.5]], "relaxed_in": "r²SCAN+rVV10", "starting_structure": "a calculated one from the Alexandria database"}, "values": {"filled_shells": {"Rb 4p": {"electrons_per_atom": 6.0, "centre_eV": -11.32, "lower_mark_eV": -12.0, "upper_mark_eV": -10.8}, "O 2p": {"electrons_per_atom": 5.4, "centre_eV": -0.45, "lower_mark_eV": -0.8, "upper_mark_eV": -0.2}, "Br 4p": {"electrons_per_atom": 5.7, "centre_eV": -3.97, "lower_mark_eV": -4.1, "upper_mark_eV": -3.8}}, "shares_within_0.3_eV_of_the_valence_band_top_percent": {"O 2p": 92, "the rest": 8}, "shares_within_0.3_eV_of_the_conduction_band_bottom_percent": {"O 2p": 7, "the rest": 92}, "shares_of_the_highest_filled_state_percent": {"O 2p": 94, "the rest": 6}, "shares_of_the_lowest_empty_state_percent": {"O 2p": 2, "the rest": 98}}, "ground_state": {"method": "r²SCAN+rVV10", "program": "our DFT code", "energy_above_hull_meV_per_atom": 73, "magnetic_order": "none"}, "notes_on_the_results": {"notes": ["The highest energy at which Rb 4p holds most of the states is −10.61 eV, and the next band begins 6.45 eV above that.", "The rest of the states lies in shells that aren't named, such as most elements' outer s, or in no orbital, as between the atoms. At the conduction-band bottom it is so large that the named shells are a poor description. Most metals' empty p shells aren't projected on, so their neighbours' counts and shares take in part of that weight.", "The remaining notes are on the crystal's structure and ground state.", "The crystal's relaxation moved far from the starting structure.", "At its size, the gap in r²SCAN+rVV10 is typically 20 to 40% too narrow, by our tests, and can be under half the real one."]}, "run_times": {"this_property": ["Our DFT code, r²SCAN+rVV10 single point with density of states (17 atoms, 80 k-points, 441-point k-mesh for the density of states): 63 s on 16 vCPUs (Intel Xeon)."]}}